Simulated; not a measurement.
{"formula": "In8GaSn6", "space_group": "R-3", "property": "orbital make-up of the electronic states", "method": {"name": "r²SCAN, with Löwdin's projections of the states", "program": "our DFT code", "known_error": "In our tests on 61 crystals, our DFT code and VASP agreed within 0.05 eV on a centre and 1 point on a share nine times in ten, but another choice of orbitals often changes a share by 10 to 60% of itself, and typically moves a centre by 0.1 eV, or by 0.3 for an early metal's d and 0.7 for a metal's p."}, "notes": ["Our DFT code projects the states on free atoms' orbitals, made orthogonal by Löwdin's method, and our own script averages over energy, so counts and shares are approximate.", "A shell's centre is the mean energy of the middle 80% of its filled states, over all its element's atoms, and its marks are the means around their 10% and 90% points. Its count includes its share of the bonds, so a formally empty shell has one too.", "Energies are from the Fermi level, and states are counted down to −17 eV. A shell may have gaps between its marks, so its centre is a mean and needn't be a level. Weight in a distant band can pull a mark far out, and the centre too.", "Densities of states are of both spins, and are converged to about 5%, except beside narrow peaks and in dips. Those at the Fermi level are averaged over about 0.1 eV, so beside a steep edge they take in its tail.", "The rest of the states lies in shells that aren't named, such as most elements' outer s, or in no orbital, as between the atoms.", "These states are calculated without spin–orbit coupling, which would split In 5p and Sn 5p.", "The remaining notes are on the crystal's structure and ground state.", "r²SCAN puts grey tin, the reference for Sn, about 0.1 eV per atom too far below white tin, the metal (against the real difference in Mehl et al., arXiv:2010.07168). So a metal's formation energy can be about 0.1 eV too high for each Sn atom, as our fit to measured intermetallics also finds, with a wide scatter. That changes its energy above the hull only where elemental Sn is a competing phase."], "caution": "The crystal's structure or ground state is in some doubt; see the notes after the results.", "values": {"filled_shells": {"In 5s": {"electrons_per_atom": 1.4, "centre_eV": -4.48, "lower_mark_eV": -8.1, "upper_mark_eV": -1.0}, "In 5p": {"electrons_per_atom": 1.6, "centre_eV": -3.63, "lower_mark_eV": -8.5, "upper_mark_eV": -0.6}, "Ga 4s": {"electrons_per_atom": 1.3, "centre_eV": -5.52, "lower_mark_eV": -10.4, "upper_mark_eV": -1.2}, "Ga 4p": {"electrons_per_atom": 1.9, "centre_eV": -4.68, "lower_mark_eV": -9.2, "upper_mark_eV": -0.9}, "Sn 5s": {"electrons_per_atom": 1.6, "centre_eV": -6.55, "lower_mark_eV": -9.8, "upper_mark_eV": -2.0}, "Sn 5p": {"electrons_per_atom": 2.3, "centre_eV": -3.01, "lower_mark_eV": -7.6, "upper_mark_eV": -0.6}}, "states_at_the_fermi_level_per_eV_per_atom": 0.4, "mean_states_per_eV_per_atom_in_ranges_from_the_fermi_level": {"−1.5 to 0 eV": 0.47, "−0.3 to 0 eV": 0.44, "0 to 0.3 eV": 0.38, "0 to 1.5 eV": 0.47}, "shares_at_the_fermi_level_percent": {"In 5p": 34, "Sn 5p": 33, "In 5s": 18, "Sn 5s": 7, "Ga 4p": 3, "Ga 4s": 2, "the rest": 3}, "states_at_the_fermi_level_per_eV_per_atom_of_its_element": {"In 5s": 0.14, "In 5p": 0.25, "Ga 4s": 0.15, "Ga 4p": 0.18, "Sn 5s": 0.066, "Sn 5p": 0.33}}, "structure": {"cell": {"a": 8.825, "c": 18.383}, "sites": [["In", "6c", 0, 0, 0.4187], ["In", "18f", 0.0706, 0.2459, 0.1475], ["Ga", "3a", 0, 0, 0], ["Sn", "18f", 0.0859, 0.7962, 0.6945]], "relaxed_in": "r²SCAN", "starting_structure": "a calculated one from the Alexandria database"}, "ground_state": {"method": "r²SCAN", "program": "our DFT code", "energy_above_hull_meV_per_atom": 111, "magnetic_order": "none"}, "notes_on_the_results": {"notes": ["Within 1.5 eV of the Fermi level the density of states, per eV and atom and averaged over about 0.1 eV, is highest (0.55) at +1.20 eV. Within 1.5 eV of the Fermi level it is lowest (0.37) at +0.10 eV.", "The remaining notes are on the crystal's structure and ground state.", "Started from a learned potential's guess instead, DFT relaxes the crystal into another form, with space group R-3m and 27.37 Å³ per atom, which is 4 meV per atom lower."]}, "run_times": {"this_property": ["Our DFT code, r²SCAN single point with density of states (15 atoms, 5×5×5 k-mesh, 10×10×10 k-mesh for the density of states): 91 s on 16 vCPUs (Intel Xeon)."]}}